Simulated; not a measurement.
{"formula": "BiRhBr6", "space_group": "C2", "property": "Bader charges", "method": {"name": "r²SCAN+rVV10, with Bader's analysis of the density", "program": "our DFT code", "known_error": "In our tests on over 100 crystals, our DFT code's and VASP's mean charges of an element differed by 0.01 e in the median, and by about 0.3 e at most, in perchlorates, where our DFT code's match a calculation with all the electrons."}, "notes": ["A Bader charge is not an oxidation state: in a salt it's usually smaller, and in an alloy it also counts how the atoms share the space.", "Our own script averages the atoms' charges, and gives any maximum of the density on a bond between two like atoms of a non-metal or metalloid to those atoms.", "The values leave out spin–orbit coupling.", "The remaining notes are on the crystal's structure and ground state.", "In our tests on compounds of Rh, Ir, Pd, Pt or Au with oxygen or a halogen, the gap in r²SCAN+rVV10 was typically 30 to 50% narrower than HSE06's, which may itself be too wide."], "structure": {"cell": {"a": 6.79, "b": 11.78, "c": 6.545, "beta": 109.93}, "sites": [["Bi", "2a", 0, 0, 0], ["Rh", "2a", 0, 0.6676, 0], ["Br", "4c", 0.2206, 0.6717, 0.7629], ["Br", "4c", 0.2311, 0.8125, 0.249], ["Br", "4c", 0.2219, 0.5182, 0.2453]], "relaxed_in": "r²SCAN+rVV10", "starting_structure": "a calculated one from the Open Quantum Materials Database"}, "values": {"mean_charges_e": {"Bi": 1.51, "Rh": 0.73, "Br": -0.37}, "mean_basin_volumes_Å3": {"Bi": 22.1, "Rh": 14.7, "Br": 34.8}}, "ground_state": {"method": "r²SCAN+rVV10", "program": "our DFT code", "energy_above_hull_meV_per_atom": 32, "magnetic_order": "none"}, "run_times": {"this_property": ["Our DFT code, r²SCAN+rVV10 single point with Bader charges (8 atoms, 180 k-points): 38 s on 4 vCPUs (Intel Xeon)."]}}